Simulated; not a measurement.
{"formula": "RbPuTe4", "space_group": "P4/nbm", "property": "band gap", "method": {"name": "HSE06, without phonons or spin–orbit coupling", "program": "dft", "known_error": "We have no test on such magnets, and in our tests on four magnetic dioxides of actinides HSE06 missed the measured gap by 0.3 eV on average."}, "notes": ["Whether the gap is direct is judged in the zone of the magnetic cell, which is twice as large as the crystal's primitive cell and folds its bands.", "Spin–orbit coupling, which is left out, splits a partly filled f shell, and may change this gap markedly.", "The remaining notes are on the crystal's structure and ground state.", "A partly filled 5f shell has several states in r²SCAN, and a calculation can end in one that is up to 0.1 eV per atom above the lowest, with another gap and another ranking of the magnetic orders.", "r²SCAN+rVV10 can choose the wrong magnetic order, or give one to a crystal that really has none."], "caution": "The crystal's structure or ground state is in some doubt; see the notes after the results.", "structure": {"origin_choice": 2, "cell": {"a": 6.9, "c": 9.037}, "sites": [["Rb", "2a", 0.25, 0.25, 0], ["Pu", "2b", 0.25, 0.25, 0.5], ["Te", "8m", 0.107, 0.893, 0.2931]], "relaxed_in": "r²SCAN+rVV10", "starting_structure": "a calculated one from the Alexandria database"}, "values": {"band_gap_eV": 1.19, "gap_type": "direct", "least_direct_gap_eV": 1.19, "band_gap_with_spin_orbit_eV": null}, "ground_state": {"method": "r²SCAN+rVV10", "program": "dft", "energy_above_hull_meV_per_atom": 0, "band_gap_eV": 0.55, "band_gap_with_spin_orbit_eV": 0.44, "magnetic_order": "antiferromagnetic"}, "notes_on_the_results": {"notes": ["HSE06 with spin–orbit coupling isn't set up here for magnets. The change that the coupling makes in r²SCAN+rVV10 would leave a gap of 1.08 eV, but what it does to this partly filled shell there needn't hold in HSE06.", "The remaining notes are on the crystal's structure and ground state.", "The ground state's moments on plutonium are the spins alone, without the orbital moments that spin–orbit coupling brings. The real moments on plutonium, and their order, may be quite different, or they may vanish.", "In its magnetic order, a distortion shifts atoms by up to 0.01 Å, which is averaged out in the structure that is given.", "The ground state's band edges weren't searched for again with spin–orbit coupling, so its gap with that may be too wide."]}, "run_times": {"this_property": ["HSE06 single point with band energies, 2 runs (24 atoms, 12 k-points, bands at 4 k-points, spin-polarised): 17 to 65 min each on 32 vCPUs (Intel Xeon).", "PBEsol+U single point, 2 runs (24 atoms, 9 k-points, spin-polarised): 94 s to 4.0 min each on 4 vCPUs (Intel Xeon).", "PBEsol+U search for the lowest filling of the orbitals (24 atoms, 9 k-points, spin-polarised, light settings): 2.1 min on 16 vCPUs (Intel Xeon).", "Together these used 45 vCPU-hours."]}}